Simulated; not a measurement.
{"formula": "Na2In2GeSe6", "space_group": "Cc", "property": "relaxed structure and ground state", "method": {"name": "MS2", "program": "VASP 6.6.1", "in_general": "The crystal is relaxed with density functional theory in VASP, a plane-wave PAW code, using MS2, a meta-GGA functional, with spin. DFT starts from a learned potential's guess (PET-MAD or PET-OMat) where that lies near the starting structure, and from the starting structure too where the guess goes far. A few collinear magnetic orders are tried wherever a moment survives, and the relaxation keeps the starting symmetry unless such an order lowers it. All this is at 0 K, for perfectly ordered crystals, without zero-point energy, spin–orbit coupling, a Hubbard U or long-range dispersion forces. VASP gives the energies, forces and stresses, and our own optimiser moves the atoms and the cell, with the stress corrected for the finite cutoff. In our tests, runs on one structure settled in states up to 0.17 eV per atom apart, and volumes were up to 8% too small."}, "structure": {"cell": {"a": 12.684, "b": 8.251, "c": 12.916, "beta": 108.42}, "sites": [["Na", "4a", 0, 0.0746, 0], ["Na", "4a", 0.2201, 0.2896, 0.6798], ["In", "4a", 0.0418, 0.4181, 0.3183], ["In", "4a", 0.36, 0.0573, 0.0158], ["Ge", "4a", 0.2955, 0.2215, 0.2586], ["Se", "4a", 0.0235, 0.2773, 0.4899], ["Se", "4a", 0.2167, -0.0013, 0.8216], ["Se", "4a", 0.2185, 0.2429, 0.0691], ["Se", "4a", 0.2545, 0.4573, 0.3431], ["Se", "4a", 0.4203, 0.2018, 0.6336], ["Se", "4a", 0.4904, 0.2272, 0.3061]], "relaxed_in": "MS2", "starting_structure": "a measured one from the Crystallography Open Database", "before_relaxation": {"space_group": "Cc", "cell": {"a": 12.707, "b": 8.116, "c": 12.76, "beta": 108.7}, "sites": [["Na", "4a", 0, 0.0736, 0], ["Na", "4a", 0.2173, 0.317, 0.6601], ["In", "4a", 0.0325, 0.4233, 0.3082], ["In", "4a", 0.3487, 0.0663, 0.0032], ["Ge", "4a", 0.2877, 0.2244, 0.2525], ["Se", "4a", 0.0147, 0.2762, 0.4789], ["Se", "4a", 0.208, 0.006, 0.8069], ["Se", "4a", 0.2128, 0.2582, 0.0606], ["Se", "4a", 0.2452, 0.4588, 0.341], ["Se", "4a", 0.4122, 0.1953, 0.6214], ["Se", "4a", 0.4817, 0.2344, 0.2987]]}}, "values": {"volume_Å3_per_atom": 29.15, "density_g_per_cm3": 4.26, "formation_energy_eV_per_atom": -0.722, "band_gap_eV": 2.01, "least_direct_gap_eV": 2.01, "magnetic_order": "none"}, "measured": ["Measured at an unlisted temperature: a = 12.707 Å, b = 8.116 Å, c = 12.760 Å and β = 108.70° (Zhou et al., Dalton Transactions, 2016; COD 7038848). The relaxed volume is 2.9% larger. In the measured cell, the relaxed fractional coordinates put every atom within 0.28 Å of its measured place."], "notes_on_the_results": {"notes": ["Relaxed Na₂In₂GeSe₆: space group Cc, 22 atoms in the primitive cell, 29.15 Å³ per atom, 4.26 g/cm³", "Neighbours: Na1 has 5 Se at 2.92 to 3.14 Å [distorted NaSe₅ trigonal bipyramid]. Na2 has 4 Se at 2.88 to 3.03 Å [NaSe₄, with angles of 96 to 122°]. In1 and In2 have 4 Se at 2.58 to 2.64 Å [InSe₄ tetrahedron, angles 92 to 117°]. Ge has 4 Se (2 at 2.34, 1 at 2.35 and 1 at 2.37 Å) [GeSe₄ tetrahedron, angles 103 to 117°]. Se1 and Se5 have 2 In at 2.58 to 2.60 Å (100 to 102° apart) and 2 Na at 2.88 to 2.93 Å. Se2, Se3 and Se6 have 1 Ge at 2.34 to 2.35 Å, 1 In at 2.61 to 2.64 Å (Ge–Se–In 98 to 103°) and 1 Na at 2.96 to 3.03 Å. Se4 has 1 Ge at 2.37 Å, 1 In at 2.63 Å and 2 Na at 2.90 and 3.14 Å. The shortest In–Ge distance is 3.74 Å, Na–Ge 3.76 Å and In–In 3.95 Å.", "DFT ends in this structure both from the starting structure and from a learned potential's guess.", "Formation energy: −0.722 eV per atom, from bcc Na (space group Im-3m), tetragonal In (space group I4/mmm), Ge (space group Fd-3m) and trigonal Se (space group P3_121).", "Magnetism: no moments survive from a start with parallel spins.", "Band gap (MS2): 2.01 eV, direct, at Γ."]}, "run_times": {"this_calculation": ["The learned potential PET-MAD, first guess at the structure, which DFT may not use (22 atoms): 12 s on 4 vCPUs (AMD EPYC).", "VASP, MS2 single point, 3 runs (22 atoms): from 5.8 min (15 k-points, spin-polarised, light settings) to 9.3 min (36 k-points) on 16 vCPUs (AMD EPYC), summing to 22 min.", "The learned potential PET-OMat, finite-difference Hessian to precondition DFT's relaxation, 2 runs (22 atoms): 13 to 14 s each on 4 vCPUs (AMD EPYC).", "VASP, MS2 relaxation, 2 runs (22 atoms): 14 min (15 k-points, 3 steps) and 22 min (9 k-points, 5 steps) on 16 vCPUs (AMD EPYC).", "VASP, MS2 single point with band energies (22 atoms, 18 k-points, bands at 65 k-points): 42 min on 16 vCPUs (AMD EPYC).", "Together these used 27 vCPU-hours."]}}